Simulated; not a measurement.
{"formula": "LaNiSb2", "space_group": "P4/nmm", "property": "electron–phonon coupling and superconductivity", "method": {"name": "An attempt at harmonic phonons and their coupling to the electrons by linear response in r²SCAN, without spin–orbit coupling", "program": "dft", "known_error": "In our tests, several metals that have been made had an imaginary phonon in PBEsol, and of the 48 that didn't, three had one in r²SCAN."}, "structure": {"origin_choice": 2, "cell": {"a": 4.421, "c": 10.089}, "sites": [["La", "2c", 0.25, 0.25, 0.2426], ["Ni", "2a", 0.75, 0.25, 0], ["Sb", "2b", 0.75, 0.25, 0.5], ["Sb", "2c", 0.25, 0.25, 0.8765]], "relaxed_in": "r²SCAN", "starting_structure": "a calculated one from the Materials Project"}, "values": {"electron_phonon_coupling_lambda": null, "superconducting_temperature_K": null}, "ground_state": {"method": "r²SCAN", "program": "dft", "energy_above_hull_meV_per_atom": 43, "magnetic_order": "none"}, "notes_on_the_results": {"notes": ["No value is given. In r²SCAN it has an imaginary harmonic phonon, of 5.0i meV at Γ. The crystal may distort, or be held by its atoms' own motion, or the functional may be wrong. Over the two modes of that frequency, Ni has 66% of the atoms' mean square displacement and Sb 31%. That displacement is 100% in the plane of a and b. Of the mean square motion between Ni and its nearest neighbours (Sb), 3% is along the bonds and the rest across them."]}, "run_times": {"this_property": ["r²SCAN single point, 2 runs (8 atoms): 6 s (75 k-points) and 14 s (432 k-points) on 4 vCPUs (AMD EPYC).", "r²SCAN relaxation (8 atoms, 196 k-points, 2 steps): 12 s on 4 vCPUs (AMD EPYC).", "r²SCAN DFPT electron–phonon coupling with its ground state, Boltzmann resistivity and Eliashberg equations, stopped early after an imaginary phonon (8 atoms, 216 k-points, 8-point q-mesh): 2.0 min on 60 vCPUs (Intel Xeon).", "Together these used 2.0 vCPU-hours."]}}